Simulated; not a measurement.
{"series": "Core levels of the products of the adsorption of Zr(NEtMe)4 on the metals, nitrides and oxides that meet in selective deposition", "what_changes": "the surface", "about": "These values are gathered from the members' own records, and the series may have further members that aren't given here. A pair of members is compared in the methods that have both. The methods disagree on it if two put it in opposite orders, each by more than any stated margin, and it's otherwise too close to tell if one is within that margin. Signs are counted likewise. A percentage is null where the mean size is within the margin. Agreement between methods doesn't show that they're right.", "quantities": [{"quantity": "shift from free Zr(NEtMe)4's Zr bonded to 4 N, in eV", "methods_and_checks": ["Plane-wave PAW DFT in VASP 6.6.1, as the difference of total energies with and without a core hole, corrected on a surface for the hole's periodic images. Each functional takes the same structure, which r²SCAN+rVV10 in our DFT code relaxed, mostly from a learned potential's proposal. Each element's binding energies are tied to one measured line, so the functionals' agreement on their size shows little, and it's their changes between members that test them. The runs have a frozen core, and on our test molecules r²SCAN's 2p shifts of Al, Si, P and S were on average 6 to 7% larger than all-electron PySCF's, by up to 0.6 eV, and some metals' were off by as large a share or more. A small shift whose initial- and final-state parts nearly cancel can be off by a larger one. A member with unlike atoms of an element gives the sort that its note names. Unless the quantity names an element, that atom can be of another element from one member to the next, as the one that binds comes first. Outside metals each face has its own zero, its vacuum level, so a change of binding energy between faces includes that of their potentials, and spectra wouldn't show it as it stands. Members can differ in their site and coverage, and their own records have the known errors."], "members": [{"member": "Mo(110), with half a layer of O in threefold hollows (2×1)", "note": "3d5/2 of Zr in C9H24N3Zr, bonded to 3 N, H and C, and to 2 O of the surface; counted from free Zr(NEtMe)4's Zr bonded to 4 N; its sort is unchecked against measurements", "r²SCAN": 0.47, "RPBE": 0.37, "PBEsol": 0.59}, {"member": "amorphous SiO₂ with 4.1 OH per nm²", "note": "3d5/2 of Zr in C12H34N4Zr, bonded to 4 N, and to O of the surface; counted from free Zr(NEtMe)4's Zr bonded to 4 N; its sort is unchecked against measurements", "r²SCAN": 1.88, "HSE06": 1.9, "PBEsol": 1.79}, {"member": "α-cristobalite SiO₂(101) with 4.9 single silanols per nm²", "note": "3d5/2 of Zr in C12H34N4Zr, bonded to 4 N, and to O of the surface; counted from free Zr(NEtMe)4's Zr bonded to 4 N; its sort is unchecked against measurements", "r²SCAN": 1.75, "HSE06": 1.77, "PBEsol": 1.68}], "agreement": {"margin": 0.1, "all methods": {"on_each_member's_sign": {"agree": 3, "disagree": 0}, "on_each_pair's_order": {"agree": 3, "disagree": 0}}, "PBEsol against r²SCAN": {"on_each_member's_sign": {"agree": 3, "disagree": 0}, "on_each_pair's_order": {"agree": 3, "disagree": 0}, "mean_difference": -0.0133, "mean_absolute_difference_as_percent_of_the_mean_size": 6.8, "mean_absolute_difference_in_changes_between_members_as_percent_of_their_mean_size": 14.9}, "HSE06 against r²SCAN": {"on_each_member's_sign": {"agree": 2, "disagree": 0}, "on_each_pair's_order": {"agree": 1, "disagree": 0}, "mean_difference": 0.02, "mean_absolute_difference_as_percent_of_the_mean_size": 1.1, "mean_absolute_difference_in_changes_between_members_as_percent_of_their_mean_size": 0.0}}}, {"quantity": "shift from free Zr(NEtMe)4's N bonded to 2 C and Zr, in eV", "methods_and_checks": ["Plane-wave PAW DFT in VASP 6.6.1, as the difference of total energies with and without a core hole, corrected on a surface for the hole's periodic images. Each functional takes the same structure, which r²SCAN+rVV10 in our DFT code relaxed, mostly from a learned potential's proposal. Each element's binding energies are tied to one measured line, so the functionals' agreement on their size shows little, and it's their changes between members that test them. The runs have a frozen core, and on our test molecules r²SCAN's 2p shifts of Al, Si, P and S were on average 6 to 7% larger than all-electron PySCF's, by up to 0.6 eV, and some metals' were off by as large a share or more. A small shift whose initial- and final-state parts nearly cancel can be off by a larger one. A member with unlike atoms of an element gives the sort that its note names. Unless the quantity names an element, that atom can be of another element from one member to the next, as the one that binds comes first. Outside metals each face has its own zero, its vacuum level, so a change of binding energy between faces includes that of their potentials, and spectra wouldn't show it as it stands. Members can differ in their site and coverage, and their own records have the known errors."], "members": [{"member": "Mo(110), with half a layer of O in threefold hollows (2×1)", "note": "1s of N in C3H8N, bonded to 2 C, and to 2 Mo of the surface; counted from free Zr(NEtMe)4's N bonded to 2 C and Zr; its sort is unchecked against measurements", "r²SCAN": 0.55, "RPBE": 0.5, "PBEsol": 0.69}, {"member": "amorphous SiO₂ with 4.1 OH per nm²", "note": "1s of N in C12H34N4Zr, bonded to H, 2 C and Zr; the mean of 1 at 2.47 and 1 at 3.39 in r²SCAN; counted from free Zr(NEtMe)4's N bonded to 2 C and Zr; its sort is unchecked against measurements", "r²SCAN": 2.93, "HSE06": 3.02, "PBEsol": 2.76}, {"member": "α-cristobalite SiO₂(101) with 4.9 single silanols per nm²", "note": "1s of N in C12H34N4Zr, bonded to H, 2 C and Zr; the mean of 1 at 2.25 and 1 at 3.02 in r²SCAN; counted from free Zr(NEtMe)4's N bonded to 2 C and Zr; its sort is unchecked against measurements", "r²SCAN": 2.63, "HSE06": 2.73, "PBEsol": 2.48}], "agreement": {"margin": 0.1, "all methods": {"on_each_member's_sign": {"agree": 3, "disagree": 0}, "on_each_pair's_order": {"agree": 3, "disagree": 0}}, "PBEsol against r²SCAN": {"on_each_member's_sign": {"agree": 3, "disagree": 0}, "on_each_pair's_order": {"agree": 3, "disagree": 0}, "mean_difference": -0.06, "mean_absolute_difference_as_percent_of_the_mean_size": 7.5, "mean_absolute_difference_in_changes_between_members_as_percent_of_their_mean_size": 13.0}, "HSE06 against r²SCAN": {"on_each_member's_sign": {"agree": 2, "disagree": 0}, "on_each_pair's_order": {"agree": 1, "disagree": 0}, "mean_difference": 0.095, "mean_absolute_difference_as_percent_of_the_mean_size": 3.4, "mean_absolute_difference_in_changes_between_members_as_percent_of_their_mean_size": 3.3}}}, {"quantity": "shift from free Zr(NEtMe)4's C bonded to 3 H and N, in eV", "methods_and_checks": ["Plane-wave PAW DFT in VASP 6.6.1, as the difference of total energies with and without a core hole, corrected on a surface for the hole's periodic images. Each functional takes the same structure, which r²SCAN+rVV10 in our DFT code relaxed, mostly from a learned potential's proposal. Each element's binding energies are tied to one measured line, so the functionals' agreement on their size shows little, and it's their changes between members that test them. The runs have a frozen core, and on our test molecules r²SCAN's 2p shifts of Al, Si, P and S were on average 6 to 7% larger than all-electron PySCF's, by up to 0.6 eV, and some metals' were off by as large a share or more. A small shift whose initial- and final-state parts nearly cancel can be off by a larger one. A member with unlike atoms of an element gives the sort that its note names. Unless the quantity names an element, that atom can be of another element from one member to the next, as the one that binds comes first. Outside metals each face has its own zero, its vacuum level, so a change of binding energy between faces includes that of their potentials, and spectra wouldn't show it as it stands. Members can differ in their site and coverage, and their own records have the known errors."], "members": [{"member": "Mo(110), with half a layer of O in threefold hollows (2×1)", "note": "1s of C in C3H8N, bonded to 3 H and N; counted from free Zr(NEtMe)4's C bonded to 3 H and N (the mean of 4 such atoms, at 290.77 eV in r²SCAN, which lie from 290.72 to 290.89); its sort is unchecked against measurements", "r²SCAN": -0.73, "RPBE": -0.82, "PBEsol": -0.65}, {"member": "amorphous SiO₂ with 4.1 OH per nm²", "note": "1s of C in C12H34N4Zr, bonded to 3 H and N; counted from free Zr(NEtMe)4's C bonded to 3 H and N (the mean of 4 such atoms, at 290.77 eV in r²SCAN, which lie from 290.72 to 290.89); its sort is unchecked against measurements", "r²SCAN": 0.72, "HSE06": 0.74, "PBEsol": 0.67}, {"member": "α-cristobalite SiO₂(101) with 4.9 single silanols per nm²", "note": "1s of C in C12H34N4Zr, bonded to 3 H and N; the mean of 3 at 0.30 and 1 at 1.20 in r²SCAN; counted from free Zr(NEtMe)4's C bonded to 3 H and N (the mean of 4 such atoms, at 290.77 eV in r²SCAN, which lie from 290.72 to 290.89); its sort is unchecked against measurements", "r²SCAN": 0.52, "HSE06": 0.53, "PBEsol": 0.49}], "agreement": {"margin": 0.1, "all methods": {"on_each_member's_sign": {"agree": 3, "disagree": 0}, "on_each_pair's_order": {"agree": 3, "disagree": 0}}, "PBEsol against r²SCAN": {"on_each_member's_sign": {"agree": 3, "disagree": 0}, "on_each_pair's_order": {"agree": 3, "disagree": 0}, "mean_difference": 0.0, "mean_absolute_difference_as_percent_of_the_mean_size": 8.1, "mean_absolute_difference_in_changes_between_members_as_percent_of_their_mean_size": 9.0}, "HSE06 against r²SCAN": {"on_each_member's_sign": {"agree": 2, "disagree": 0}, "on_each_pair's_order": {"agree": 1, "disagree": 0}, "mean_difference": 0.015, "mean_absolute_difference_as_percent_of_the_mean_size": 2.4, "mean_absolute_difference_in_changes_between_members_as_percent_of_their_mean_size": 5.0}}}, {"quantity": "shift from free Zr(NEtMe)4's C bonded to 2 H, N and C, in eV", "methods_and_checks": ["Plane-wave PAW DFT in VASP 6.6.1, as the difference of total energies with and without a core hole, corrected on a surface for the hole's periodic images. Each functional takes the same structure, which r²SCAN+rVV10 in our DFT code relaxed, mostly from a learned potential's proposal. Each element's binding energies are tied to one measured line, so the functionals' agreement on their size shows little, and it's their changes between members that test them. The runs have a frozen core, and on our test molecules r²SCAN's 2p shifts of Al, Si, P and S were on average 6 to 7% larger than all-electron PySCF's, by up to 0.6 eV, and some metals' were off by as large a share or more. A small shift whose initial- and final-state parts nearly cancel can be off by a larger one. A member with unlike atoms of an element gives the sort that its note names. Unless the quantity names an element, that atom can be of another element from one member to the next, as the one that binds comes first. Outside metals each face has its own zero, its vacuum level, so a change of binding energy between faces includes that of their potentials, and spectra wouldn't show it as it stands. Members can differ in their site and coverage, and their own records have the known errors."], "members": [{"member": "Mo(110), with half a layer of O in threefold hollows (2×1)", "note": "1s of C in C3H8N, bonded to 2 H, N and C; counted from free Zr(NEtMe)4's C bonded to 2 H, N and C; its sort is unchecked against measurements", "r²SCAN": -0.5, "RPBE": -0.6, "PBEsol": -0.46}, {"member": "amorphous SiO₂ with 4.1 OH per nm²", "note": "1s of C in C12H34N4Zr, bonded to 2 H, N and C; counted from free Zr(NEtMe)4's C bonded to 2 H, N and C; its sort is unchecked against measurements", "r²SCAN": 0.69, "HSE06": 0.7, "PBEsol": 0.64}, {"member": "α-cristobalite SiO₂(101) with 4.9 single silanols per nm²", "note": "1s of C in C12H34N4Zr, bonded to 2 H, N and C; counted from free Zr(NEtMe)4's C bonded to 2 H, N and C; its sort is unchecked against measurements", "r²SCAN": 0.96, "HSE06": 0.97, "PBEsol": 0.92}], "agreement": {"margin": 0.1, "all methods": {"on_each_member's_sign": {"agree": 3, "disagree": 0}, "on_each_pair's_order": {"agree": 3, "disagree": 0}}, "PBEsol against r²SCAN": {"on_each_member's_sign": {"agree": 3, "disagree": 0}, "on_each_pair's_order": {"agree": 3, "disagree": 0}, "mean_difference": -0.0167, "mean_absolute_difference_as_percent_of_the_mean_size": 6.0, "mean_absolute_difference_in_changes_between_members_as_percent_of_their_mean_size": 6.2}, "HSE06 against r²SCAN": {"on_each_member's_sign": {"agree": 2, "disagree": 0}, "on_each_pair's_order": {"agree": 1, "disagree": 0}, "mean_difference": 0.01, "mean_absolute_difference_as_percent_of_the_mean_size": 1.2, "mean_absolute_difference_in_changes_between_members_as_percent_of_their_mean_size": 0.0}}}, {"quantity": "shift from free Zr(NEtMe)4's C bonded to 3 H and C, in eV", "methods_and_checks": ["Plane-wave PAW DFT in VASP 6.6.1, as the difference of total energies with and without a core hole, corrected on a surface for the hole's periodic images. Each functional takes the same structure, which r²SCAN+rVV10 in our DFT code relaxed, mostly from a learned potential's proposal. Each element's binding energies are tied to one measured line, so the functionals' agreement on their size shows little, and it's their changes between members that test them. The runs have a frozen core, and on our test molecules r²SCAN's 2p shifts of Al, Si, P and S were on average 6 to 7% larger than all-electron PySCF's, by up to 0.6 eV, and some metals' were off by as large a share or more. A small shift whose initial- and final-state parts nearly cancel can be off by a larger one. A member with unlike atoms of an element gives the sort that its note names. Unless the quantity names an element, that atom can be of another element from one member to the next, as the one that binds comes first. Outside metals each face has its own zero, its vacuum level, so a change of binding energy between faces includes that of their potentials, and spectra wouldn't show it as it stands. Members can differ in their site and coverage, and their own records have the known errors."], "members": [{"member": "Mo(110), with half a layer of O in threefold hollows (2×1)", "note": "1s of C in C3H8N, bonded to 3 H and C; counted from free Zr(NEtMe)4's C bonded to 3 H and C; its sort is unchecked against measurements", "r²SCAN": -0.32, "RPBE": -0.39, "PBEsol": -0.25}, {"member": "amorphous SiO₂ with 4.1 OH per nm²", "note": "1s of C in C12H34N4Zr, bonded to 3 H and C; the mean of 3 at 0.54 and 1 at 1.29 in r²SCAN; counted from free Zr(NEtMe)4's C bonded to 3 H and C; its sort is unchecked against measurements", "r²SCAN": 0.73, "HSE06": 0.75, "PBEsol": 0.66}, {"member": "α-cristobalite SiO₂(101) with 4.9 single silanols per nm²", "note": "1s of C in C12H34N4Zr, bonded to 3 H and C; the mean of 1 at 0.54 and 3 at 0.97 in r²SCAN; counted from free Zr(NEtMe)4's C bonded to 3 H and C; its sort is unchecked against measurements", "r²SCAN": 0.87, "HSE06": 0.89, "PBEsol": 0.84}], "agreement": {"margin": 0.1, "all methods": {"on_each_member's_sign": {"agree": 3, "disagree": 0}, "on_each_pair's_order": {"agree": 3, "disagree": 0}}, "PBEsol against r²SCAN": {"on_each_member's_sign": {"agree": 3, "disagree": 0}, "on_each_pair's_order": {"agree": 3, "disagree": 0}, "mean_difference": -0.01, "mean_absolute_difference_as_percent_of_the_mean_size": 8.9, "mean_absolute_difference_in_changes_between_members_as_percent_of_their_mean_size": 11.8}, "HSE06 against r²SCAN": {"on_each_member's_sign": {"agree": 2, "disagree": 0}, "on_each_pair's_order": {"agree": 1, "disagree": 0}, "mean_difference": 0.02, "mean_absolute_difference_as_percent_of_the_mean_size": 2.5, "mean_absolute_difference_in_changes_between_members_as_percent_of_their_mean_size": 0.0}}}, {"quantity": "shift from the substrate's own line, of a surface atom that the species has changed, in eV", "methods_and_checks": ["Plane-wave PAW DFT in VASP 6.6.1, as the difference of total energies with and without a core hole, corrected on a surface for the hole's periodic images. Each functional takes the same structure, which r²SCAN+rVV10 in our DFT code relaxed, mostly from a learned potential's proposal. Each element's binding energies are tied to one measured line, so the functionals' agreement on their size shows little, and it's their changes between members that test them. The runs have a frozen core, and on our test molecules r²SCAN's 2p shifts of Al, Si, P and S were on average 6 to 7% larger than all-electron PySCF's, by up to 0.6 eV, and some metals' were off by as large a share or more. A small shift whose initial- and final-state parts nearly cancel can be off by a larger one. A member with unlike atoms of an element gives the sort that its note names. Unless the quantity names an element, that atom can be of another element from one member to the next, as the one that binds comes first. Outside metals each face has its own zero, its vacuum level, so a change of binding energy between faces includes that of their potentials, and spectra wouldn't show it as it stands. Members can differ in their site and coverage, and their own records have the known errors."], "members": [{"member": "Mo(110), with half a layer of O in threefold hollows (2×1)", "note": "3d5/2 of surface Mo bonded to O and 10 Mo, and to N of the species; its sort is unchecked against measurements", "r²SCAN": 0.09, "RPBE": 0.07, "PBEsol": 0.07}, {"member": "amorphous SiO₂ with 4.1 OH per nm²", "note": "1s of surface O bonded to Si, and to Zr of the species; its sort is unchecked against measurements", "r²SCAN": -1.36, "HSE06": -1.31, "PBEsol": -1.28}, {"member": "α-cristobalite SiO₂(101) with 4.9 single silanols per nm²", "note": "1s of surface O bonded to Si, and to Zr of the species; its sort is unchecked against measurements", "r²SCAN": -1.35, "HSE06": -1.33, "PBEsol": -1.29}], "agreement": {"margin": 0.1, "all methods": {"on_each_member's_sign": {"agree": 2, "disagree": 0, "too_close_to_tell": 1}, "on_each_pair's_order": {"agree": 2, "disagree": 0, "too_close_to_tell": 1}}, "PBEsol against r²SCAN": {"on_each_member's_sign": {"agree": 2, "disagree": 0, "too_close_to_tell": 1}, "on_each_pair's_order": {"agree": 2, "disagree": 0, "too_close_to_tell": 1}, "mean_difference": 0.04, "mean_absolute_difference_as_percent_of_the_mean_size": 5.7, "mean_absolute_difference_in_changes_between_members_as_percent_of_their_mean_size": 6.9}, "HSE06 against r²SCAN": {"on_each_member's_sign": {"agree": 2, "disagree": 0}, "on_each_pair's_order": {"agree": 0, "disagree": 0, "too_close_to_tell": 1}, "mean_difference": 0.035, "mean_absolute_difference_as_percent_of_the_mean_size": 2.6, "mean_absolute_difference_in_changes_between_members_as_percent_of_their_mean_size": null}}}, {"quantity": "Zr 3d5/2 binding energy from the clean face's vacuum level, in eV", "methods_and_checks": ["Plane-wave PAW DFT in VASP 6.6.1, as the difference of total energies with and without a core hole, corrected on a surface for the hole's periodic images. Each functional takes the same structure, which r²SCAN+rVV10 in our DFT code relaxed, mostly from a learned potential's proposal. Each element's binding energies are tied to one measured line, so the functionals' agreement on their size shows little, and it's their changes between members that test them. The runs have a frozen core, and on our test molecules r²SCAN's 2p shifts of Al, Si, P and S were on average 6 to 7% larger than all-electron PySCF's, by up to 0.6 eV, and some metals' were off by as large a share or more. A small shift whose initial- and final-state parts nearly cancel can be off by a larger one. A member with unlike atoms of an element gives the sort that its note names. Unless the quantity names an element, that atom can be of another element from one member to the next, as the one that binds comes first. Outside metals each face has its own zero, its vacuum level, so a change of binding energy between faces includes that of their potentials, and spectra wouldn't show it as it stands. Members can differ in their site and coverage, and their own records have the known errors."], "members": [{"member": "amorphous SiO₂ with 4.1 OH per nm²", "note": "3d5/2 of Zr in C12H34N4Zr, bonded to 4 N, and to O of the surface; its sort is unchecked against measurements", "r²SCAN": 187.03, "HSE06": 187.06, "PBEsol": 186.66}, {"member": "α-cristobalite SiO₂(101) with 4.9 single silanols per nm²", "note": "3d5/2 of Zr in C12H34N4Zr, bonded to 4 N, and to O of the surface; its sort is unchecked against measurements", "r²SCAN": 186.9, "HSE06": 186.92, "PBEsol": 186.55}], "agreement": {"margin": 0.1, "all methods": {"on_each_member's_sign": {"agree": 2, "disagree": 0}, "on_each_pair's_order": {"agree": 1, "disagree": 0}}, "HSE06 against r²SCAN": {"on_each_member's_sign": {"agree": 2, "disagree": 0}, "on_each_pair's_order": {"agree": 1, "disagree": 0}, "mean_difference": 0.025, "mean_absolute_difference_as_percent_of_the_mean_size": 0.0, "mean_absolute_difference_in_changes_between_members_as_percent_of_their_mean_size": 7.7}, "PBEsol against r²SCAN": {"on_each_member's_sign": {"agree": 2, "disagree": 0}, "on_each_pair's_order": {"agree": 1, "disagree": 0}, "mean_difference": -0.36, "mean_absolute_difference_as_percent_of_the_mean_size": 0.2, "mean_absolute_difference_in_changes_between_members_as_percent_of_their_mean_size": 15.4}}}, {"quantity": "N 1s binding energy from the clean face's vacuum level, in eV", "methods_and_checks": ["Plane-wave PAW DFT in VASP 6.6.1, as the difference of total energies with and without a core hole, corrected on a surface for the hole's periodic images. Each functional takes the same structure, which r²SCAN+rVV10 in our DFT code relaxed, mostly from a learned potential's proposal. Each element's binding energies are tied to one measured line, so the functionals' agreement on their size shows little, and it's their changes between members that test them. The runs have a frozen core, and on our test molecules r²SCAN's 2p shifts of Al, Si, P and S were on average 6 to 7% larger than all-electron PySCF's, by up to 0.6 eV, and some metals' were off by as large a share or more. A small shift whose initial- and final-state parts nearly cancel can be off by a larger one. A member with unlike atoms of an element gives the sort that its note names. Unless the quantity names an element, that atom can be of another element from one member to the next, as the one that binds comes first. Outside metals each face has its own zero, its vacuum level, so a change of binding energy between faces includes that of their potentials, and spectra wouldn't show it as it stands. Members can differ in their site and coverage, and their own records have the known errors."], "members": [{"member": "amorphous SiO₂ with 4.1 OH per nm²", "note": "1s of N in C12H34N4Zr, bonded to H, 2 C and Zr; the mean of 1 at 405.12 and 1 at 406.04 in r²SCAN; its sort is unchecked against measurements", "r²SCAN": 405.58, "HSE06": 405.69, "PBEsol": 405.59}, {"member": "α-cristobalite SiO₂(101) with 4.9 single silanols per nm²", "note": "1s of N in C12H34N4Zr, bonded to H, 2 C and Zr; the mean of 1 at 404.90 and 1 at 405.67 in r²SCAN; its sort is unchecked against measurements", "r²SCAN": 405.28, "HSE06": 405.41, "PBEsol": 405.31}], "agreement": {"margin": 0.1, "all methods": {"on_each_member's_sign": {"agree": 2, "disagree": 0}, "on_each_pair's_order": {"agree": 1, "disagree": 0}}, "HSE06 against r²SCAN": {"on_each_member's_sign": {"agree": 2, "disagree": 0}, "on_each_pair's_order": {"agree": 1, "disagree": 0}, "mean_difference": 0.12, "mean_absolute_difference_as_percent_of_the_mean_size": 0.0, "mean_absolute_difference_in_changes_between_members_as_percent_of_their_mean_size": 6.7}, "PBEsol against r²SCAN": {"on_each_member's_sign": {"agree": 2, "disagree": 0}, "on_each_pair's_order": {"agree": 1, "disagree": 0}, "mean_difference": 0.02, "mean_absolute_difference_as_percent_of_the_mean_size": 0.0, "mean_absolute_difference_in_changes_between_members_as_percent_of_their_mean_size": 6.7}}}, {"quantity": "C 1s binding energy from the clean face's vacuum level, in eV", "methods_and_checks": ["Plane-wave PAW DFT in VASP 6.6.1, as the difference of total energies with and without a core hole, corrected on a surface for the hole's periodic images. Each functional takes the same structure, which r²SCAN+rVV10 in our DFT code relaxed, mostly from a learned potential's proposal. Each element's binding energies are tied to one measured line, so the functionals' agreement on their size shows little, and it's their changes between members that test them. The runs have a frozen core, and on our test molecules r²SCAN's 2p shifts of Al, Si, P and S were on average 6 to 7% larger than all-electron PySCF's, by up to 0.6 eV, and some metals' were off by as large a share or more. A small shift whose initial- and final-state parts nearly cancel can be off by a larger one. A member with unlike atoms of an element gives the sort that its note names. Unless the quantity names an element, that atom can be of another element from one member to the next, as the one that binds comes first. Outside metals each face has its own zero, its vacuum level, so a change of binding energy between faces includes that of their potentials, and spectra wouldn't show it as it stands. Members can differ in their site and coverage, and their own records have the known errors."], "members": [{"member": "amorphous SiO₂ with 4.1 OH per nm²", "note": "1s of C in C12H34N4Zr, bonded to 2 H, N and C; its sort is unchecked against measurements", "r²SCAN": 291.47, "HSE06": 291.52, "PBEsol": 291.43}, {"member": "α-cristobalite SiO₂(101) with 4.9 single silanols per nm²", "note": "1s of C in C12H34N4Zr, bonded to 3 H and N; the mean of 3 at 291.07 and 1 at 291.98 in r²SCAN; its sort is unchecked against measurements", "r²SCAN": 291.3, "HSE06": 291.33, "PBEsol": 291.23}]}]}